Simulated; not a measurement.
{"formula": "Bi2SiO5", "space_group": "Cmc2_1", "property": "electric field gradients and quadrupole couplings", "method": {"name": "r²SCAN", "program": "dft", "known_error": "In our tests on 74 crystals, 83 quadrupole couplings of various elements lay typically 10% from the measured ones, and within 25% four times in five, though small ones can be far off."}, "notes": ["The gradients are for atoms at rest. Vzz is the tensor's principal value of largest size. A coupling is the size of eQVzz/h, for the isotope's tabulated quadrupole moment Q (Stone, IAEA, INDC(NDS)-0833, 2021, and for Bi arXiv:2503.19488). A site's number counts its element's sites in the structure's order. The gradients are calculated with harder PAW data than usual, which can change the gradients at elements other than Bi by about a tenth.", "Spin–orbit coupling is left out, which can move the gradients at and beside Bi. In our tests it moved some heavy elements' by next to nothing, and Bi's in Bi₂Se₃ by over half.", "The remaining notes are on the crystal's structure and ground state.", "With spin–orbit coupling a gap in r²SCAN is usually too narrow, so it needn't be nearer the real one than the gap without."], "caution": "Some of these results are doubtful; see the notes after them.", "values": {"sites": {"Bi": {"Vzz_1e21_V_per_m2": -48.2, "asymmetry": 0.42, "Vzz_axis": "at 18° to its shortest bond (to O)", "isotope": "209Bi", "quadrupole_coupling_size_MHz": 491, "highest_NQR_line_MHz": 80.7}, "Si": {"Vzz_1e21_V_per_m2": -4.08, "asymmetry": 0.54}, "O1": {"Vzz_1e21_V_per_m2": 9.45, "asymmetry": 0.11, "isotope": "17O", "quadrupole_coupling_size_MHz": 5.85, "highest_NQR_line_MHz": 1.75}, "O2": {"Vzz_1e21_V_per_m2": 4.67, "asymmetry": 0.64, "isotope": "17O", "quadrupole_coupling_size_MHz": 2.89, "highest_NQR_line_MHz": 0.812}, "O3": {"Vzz_1e21_V_per_m2": -3.79, "asymmetry": 0.87, "isotope": "17O", "quadrupole_coupling_size_MHz": 2.35, "highest_NQR_line_MHz": 0.634}}}, "structure": {"cell": {"a": 15.232, "b": 5.491, "c": 5.341}, "sites": [["Bi", "8b", 0.1654, 0.2186, 0], ["Si", "4a", 0, 0.3224, 0.4383], ["O", "4a", 0, 0.4777, 0.7037], ["O", "8b", 0.0909, 0.1742, 0.418], ["O", "8b", 0.2512, 0.4865, 0.2249]], "relaxed_in": "r²SCAN", "starting_structure": "a calculated one from the Materials Project"}, "ground_state": {"method": "r²SCAN", "program": "dft", "energy_above_hull_meV_per_atom": 11, "magnetic_order": "none"}, "notes_on_the_results": {"notes": ["By Löwdin's projections, Bi's p orbital along the axis of Vzz holds 0.62 electrons, and the two across it 0.50 each on average. These counts move charge from anions to cations, so they compare only between sites with like neighbours, and to about 0.03 electron. So small an imbalance says little about the gradient.", "Where the asymmetry is near 1, Vzz's sign and axis say little.", "The remaining notes are on the crystal's structure and ground state.", "Without spin–orbit coupling, a wide gap in r²SCAN of an oxide of Bi is typically within about 10% of the measured edge of absorption."]}, "run_times": {"this_property": ["r²SCAN single point with electric field gradients (16 atoms, 200 k-points, 800 eV cutoff): 37 s on 4 vCPUs (AMD EPYC).", "r²SCAN single point (16 atoms, 200 k-points): 20 s on 4 vCPUs (AMD EPYC).", "Together these used 3.8 vCPU-minutes."]}}